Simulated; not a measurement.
{"formula": "NiPt2Sn4", "space_group": "R-3m", "property": "optical response and colour of a metal", "method": {"name": "r²SCAN", "program": "dft", "known_error": "In our tests on 21 metals, its reflectance near 633 nm missed the measured one by 4 percentage points in the median, but by 19 to 28 in copper, TiN and AuAl₂, and in an earlier test by 38 in VN."}, "notes": ["The spectrum is that of independent particles, without local fields or spin–orbit coupling. The free electrons' damping isn't calculated, but taken as 0.1 eV. The transitions between bands are smeared by 0.1 eV, and their lifetimes, which would smooth peaks and dips, are left out.", "A reflectance is a flat surface's at normal incidence, and the colour is that of its mirror reflection in daylight. They and ε are means over polarisations. The film is free-standing and has that mean ε, and the sunlight is AM1.5G. The sphere is far smaller than the wavelength, and a value for a range is a mean over photon energy. The dip is the lowest clear local minimum from 390 to 750 nm, and its place is only rough.", "The lowest plasmon is taken as the first energy at which ε₁ rises through zero with an ε₂ under 2, or under 5 if that zero is sharp. The strongest peak of energy loss can lie far higher. Over 8 eV ε₁ often grazes zero, so the plasmon can be many eV wide, and another zero could have counted. Its energy hasn't been tested against measurement."], "structure": {"cell": {"a": 4.246, "c": 27.338}, "sites": [["Ni", "3a", 0, 0, 0], ["Pt", "6c", 0, 0, 0.0945], ["Sn", "6c", 0, 0, 0.2009], ["Sn", "6c", 0, 0, 0.3755]], "relaxed_in": "r²SCAN", "starting_structure": "a calculated one from the Alexandria database"}, "values": {"unscreened_plasma_energy_of_free_electrons_eV": 6.1, "least_unscreened_plasma_energy_over_polarisations_eV": 4.48, "polarisation_of_plasmon_and_onset": "across c", "lowest_plasmon_eV": 14.98, "interband_onset_eV": null, "reflectance_percent": {"450 nm": 60, "550 nm": 57, "633 nm": 58, "650 nm": 58}, "permittivity_at_633_nm": {"ε1": -2.6, "ε2": 21}, "dip_in_reflectance": {"wavelength_nm": 570, "reflectance_percent": 55}, "interband_ε2": {"0.5 eV": 25, "0.75 eV": 39, "1 eV": 34, "1.25 eV": 21, "1.5 eV": 20, "2 eV": 19, "3 eV": 15, "5 eV": 8.2}, "plasmonic_quality_−ε1/ε2_at_633_nm": 0.12, "colour_CIELAB": {"L*": 80, "a*": -1, "b*": -2, "C*": 2}, "sunlight_absorbed_by_an_opaque_piece_percent": 36, "daylight_through_a_10_nm_film_percent": 21, "width_of_hyperbolic_range_eV": 0.0, "absorption_of_a_small_sphere_in_water_um2_per_um3": {"400 to 700 nm": 13, "700 to 1350 nm": 5.2}, "mean_interband_ε2_from_800_to_2500_nm": 27}, "ground_state": {"method": "r²SCAN", "program": "dft", "energy_above_hull_meV_per_atom": 25, "magnetic_order": "none"}, "notes_on_the_results": {"notes": ["The free electrons' plasma energy is 6.10 eV (6.8 across c and 4.5 along c). The plasmon is given for light polarised across c, where the crystal conducts best. With the transitions between bands, the lowest plasmon lies at 14.98 eV, where that polarisation's ε₁ rises through zero and ε₂, with the free electrons' part, is 0.80.", "Up to 8 eV, the mean ε₂ of the transitions between bands has a local peak of 42 at 0.8 eV. For light polarised across c, the ε₂ of the transitions between bands is already over 1 at 0.3 eV, the lowest energy that is looked at, so no onset is given. A clear window, in which it stays under 1 just above the plasmon, is looked for only where the plasmon lies under 5 eV.", "At 633 nm, by axis, ε is −8.3 + 21i across c and 8.9 + 19i along c. Depending on the polarisation, it reflects 63% across c and 48% along c, a contrast of 15 points.", "The absorption of a small sphere of it in water has no strong, clear peak between 0.5 and 5 eV, but rises to 64 μm² per μm³ by 5 eV. The sphere's plasmon needs ε₁ near −3.5 and a small ε₂.", "From 1.23 eV to 2.75 eV, ε₁ is negative for one polarisation and positive for another. But to count as hyperbolic it has to be larger in size than ε₂ in both, and no such range is 0.05 eV wide. Within that stretch it comes nearest at 1.49 eV, where ε is −14 + 24i across c and 8.8 + 15i along c."]}, "run_times": {"this_property": ["r²SCAN single point with independent-particle optics (7 atoms, 400 k-points, 57 empty bands): 16 min on 4 vCPUs (AMD EPYC)."]}}